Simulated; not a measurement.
{"formula": "Zr4V3Mn5", "space_group": "Amm2", "property": "magnetic moments under pressure", "method": {"name": "r²SCAN, from cells of slightly less and more volume with the shape and atoms relaxed, at 0 K", "program": "dft", "known_error": "In our tests of r²SCAN on three strongly magnetic metals, the net moment's fall with pressure was within 12% of the measured one in two of them, but three times too small in YFe₂, and in 29 crystals whose d ln m/d ln V was 1 or more, another meta-GGA found no magnetic order in half, and typically differed by a factor of two in the rest."}, "notes": ["r²SCAN can give V, Cr or Mn moments that are too large, or that the real metal lacks, and may then make it far too soft. In one test, on ten metals in which a third or more of the atoms were of those elements and had at least 1 μB, three bulk moduli were 24 to 43% below the measured ones, and the rest within 18%.", "The remaining notes are on the crystal's structure and ground state.", "r²SCAN can give a metal moments that are too large, or that the real one lacks, and can choose the wrong order."], "structure": {"cell": {"a": 8.156, "b": 5.346, "c": 9.081}, "sites": [["Zr", "4c", 0.1908, 0, 0], ["Zr", "4c", 0.3146, 0, 0.3327], ["V", "2a", 0, 0, 0.4965], ["V", "4c", 0.2536, 0, 0.6679], ["Mn", "2b", 0.5, 0, 0.8359], ["Mn", "4d", 0, 0.247, 0.2516], ["Mn", "4e", 0.5, 0.247, 0.0828]], "relaxed_in": "r²SCAN", "starting_structure": "a guess, made by putting other elements into another crystal's structure, and relaxing or resizing it with learned potentials"}, "values": {"log_moment_slope_with_log_volume": 2.11, "hydrostatic_bulk_modulus_GPa": 76.4}, "ground_state": {"method": "r²SCAN", "program": "dft", "energy_above_hull_meV_per_atom": 19, "magnetic_order": "ferrimagnetic"}, "notes_on_the_results": {"notes": ["With 2% less and more volume (steps of 0.02 in ln V), and the shape and atoms relaxed, in the same magnetic order, the pressure changes by +1.43 and −1.62 GPa, which is a bulk modulus of 76.4 GPa. Each 1% of volume changes a by 0.45%, b by 0.26% and c by 0.29%.", "The integral of the spin density's size, which is 2.08 μB per atom, changes by −4.75% when squeezed and by +3.71% when stretched, so d ln m/d ln V is 2.11. The net moment changes by −0.248 and +0.139 μB per formula unit."]}, "run_times": {"this_property": ["r²SCAN relaxation in a fixed cell, 8 runs (12 atoms, 500 k-points, spin-polarised): from 58 s (2 steps) to 2.2 min (3 steps) on 16 vCPUs, summing to 12 min."]}}